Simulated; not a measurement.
{"formula": "ScNi9Sn2", "space_group": "P4/mmm", "property": "electric field gradients and quadrupole couplings", "method": {"name": "r²SCAN", "program": "our DFT code", "known_error": "In our tests on 74 crystals, none a known magnet or with a U, 83 quadrupole couplings lay typically 10% from the measured ones, but small ones can be far off, and in four salts with nearly degenerate d orbitals Fe's Mössbauer splittings were mostly 1.6 to 3 times too large."}, "notes": ["The gradients are for atoms at rest. Vzz is the tensor's principal value of largest size. A coupling is the size of eQVzz/h, for the isotope's tabulated quadrupole moment Q (Stone, IAEA, INDC(NDS)-0833, 2021). A site's number counts its element's sites in the structure's order.", "Spin–orbit coupling is left out, which can move the gradients at and beside Sn. In our tests it moved some heavy elements' by next to nothing, and Bi's in Bi₂Se₃ by over half.", "The gradient at Ni1, Ni2, Ni3 and Ni4 is less sure than the known error says. In our repeats of gradients over 0.3 × 10²¹ V/m² that passed our other checks, our DFT code's and VASP's sizes differed by over a quarter at 17 of 48 sites of Ni and 12 of 44 of Ir, against 4% of all others.", "The gradients are those of the magnetic state, whose order, uneven filling of the orbitals or slight distortion can give a site a gradient or an asymmetry that the structure's symmetry forbids. Where it makes a site's atoms differ, the largest is given. An NQR line leaves out the hyperfine field of that order, which would split it."], "caution": "Some of these results are doubtful; see the notes after them.", "structure": {"cell": {"a": 3.695, "c": 10.983}, "sites": [["Sc", "1a", 0, 0, 0], ["Ni", "1c", 0.5, 0.5, 0], ["Ni", "2e", 0, 0.5, 0.5], ["Ni", "2h", 0.5, 0.5, 0.3347], ["Ni", "4i", 0, 0.5, 0.1662], ["Sn", "2g", 0, 0, 0.3324]], "relaxed_in": "r²SCAN", "starting_structure": "a calculated one from the Alexandria database"}, "values": {"sites": {"Sc": {"Vzz_1e21_V_per_m2": 0.84, "asymmetry": 0.0, "Vzz_axis": "along c", "isotope": "45Sc", "quadrupole_coupling_size_MHz": 4.49, "highest_NQR_line_MHz": 0.962}, "Ni1": {"Vzz_1e21_V_per_m2": -2.14, "asymmetry": 0.0, "isotope": "61Ni", "quadrupole_coupling_size_MHz": 8.39, "highest_NQR_line_MHz": 4.19}, "Ni2": {"Vzz_1e21_V_per_m2": -4.46, "asymmetry": 0.04, "isotope": "61Ni", "quadrupole_coupling_size_MHz": 17.5, "highest_NQR_line_MHz": 8.74}, "Ni3": {"Vzz_1e21_V_per_m2": -3.42, "asymmetry": 0.0, "isotope": "61Ni", "quadrupole_coupling_size_MHz": 13.4, "highest_NQR_line_MHz": 6.69}, "Ni4": {"Vzz_1e21_V_per_m2": -2.39, "asymmetry": 0.04, "isotope": "61Ni", "quadrupole_coupling_size_MHz": 9.34, "highest_NQR_line_MHz": 4.67}, "Sn": {"Vzz_1e21_V_per_m2": 0.37, "asymmetry": 0.0}}}, "ground_state": {"method": "r²SCAN", "program": "our DFT code", "energy_above_hull_meV_per_atom": 28, "magnetic_order": "ferromagnetic", "kind_of_order_is_decided_in_this_method": false}, "notes_on_the_results": {"notes": ["At Ni1, Ni2, Ni3, Ni4 and Sn, a coarser mesh of k-points may change the gradient by up to a quarter, or by 0.04 × 10²¹ V/m² where it is small.", "The remaining notes are on the crystal's structure and ground state.", "The magnetic order is undecided, since the lowest states are too close to rank with confidence. DFT often gives a metal weak moments that the real one lacks, so this one's may not be real."]}, "run_times": {"this_property": ["Our DFT code, r²SCAN single point with electric field gradients, 2 runs (12 atoms, spin-polarised): 44 s (588 k-points) and 79 s (1,152 k-points) on 16 vCPUs (AMD EPYC)."]}}